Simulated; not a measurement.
{"formula": "Rb3Bi2ScSe6", "space_group": "C2/m", "property": "orbital make-up of the electronic states", "method": {"name": "r²SCAN+rVV10, with Löwdin's projections of the states", "program": "our DFT code", "known_error": "In our tests on 61 crystals, our DFT code and VASP agreed within 0.05 eV on a centre and 1 point on a share nine times in ten, but another choice of orbitals often changes a share by 10 to 60% of itself, and typically moves a centre by 0.1 eV, or by 0.3 for an early metal's d and 0.7 for a metal's p."}, "notes": ["Our DFT code projects the states on free atoms' orbitals, made orthogonal by Löwdin's method, and our own script averages over energy, so counts and shares are approximate.", "A shell's centre is the mean energy of the middle 80% of its filled states, over all its element's atoms, and its marks are the means around their 10% and 90% points. Its count includes its share of the bonds, so a formally empty shell has one too.", "Energies are from the valence-band top, and states are counted down to −17 eV. A shell may have gaps between its marks, so its centre is a mean and needn't be a level. Weight in a distant band can pull a mark far out, and the centre too.", "The shares of the highest filled and the lowest empty state are means over any states that are degenerate with them. Those within 0.3 eV can differ, since a flatter band nearby can outweigh that state.", "The rest of the states lies in shells that aren't named, such as most elements' outer s, or in no orbital, as between the atoms. Most metals' empty p shells aren't projected on, so their neighbours' counts and shares take in part of that weight.", "The d shell of Sc is wide enough to take in part of the neighbours' states, so its weight in the filled states can be too high.", "These states are calculated without spin–orbit coupling, which would split Bi 6p, Rb 4p and Se 4p.", "The remaining notes are on the crystal's structure and ground state.", "Without spin–orbit coupling, the gap in r²SCAN+rVV10 of a compound of Pb, Bi or Po can be far wider than the real one, as it is in PbTe and Bi₂Te₃.", "With spin–orbit coupling a gap in r²SCAN+rVV10 is usually too narrow, so it needn't be nearer the real one than the gap without."], "structure": {"cell": {"a": 7.29, "b": 12.615, "c": 8.235, "beta": 107.14}, "sites": [["Rb", "2a", 0, 0, 0], ["Rb", "4g", 0, 0.3268, 0], ["Bi", "4h", 0, 0.1659, 0.5], ["Sc", "2d", 0, 0.5, 0.5], ["Se", "4i", 0.2527, 0, 0.6997], ["Se", "8j", 0.2225, 0.343, 0.6969]], "relaxed_in": "r²SCAN+rVV10", "starting_structure": "a calculated one from the Alexandria database"}, "values": {"filled_shells": {"Rb 4p": {"electrons_per_atom": 6.0, "centre_eV": -10.8, "lower_mark_eV": -11.2, "upper_mark_eV": -10.6}, "Bi 6s": {"electrons_per_atom": 2.0, "centre_eV": -9.86, "lower_mark_eV": -13.1, "upper_mark_eV": -3.3}, "Bi 6p": {"electrons_per_atom": 2.2, "centre_eV": null, "lower_mark_eV": null, "upper_mark_eV": -2.0}, "Sc 3d": {"electrons_per_atom": 1.5, "centre_eV": null, "lower_mark_eV": null, "upper_mark_eV": -0.8}, "Se 4p": {"electrons_per_atom": 4.9, "centre_eV": -1.7, "lower_mark_eV": -3.5, "upper_mark_eV": -0.6}}, "shares_within_0.3_eV_of_the_valence_band_top_percent": {"Se 4p": 83, "Bi 6s": 11, "Sc 3d": 2, "Bi 6p": 1, "the rest": 3}, "shares_within_0.3_eV_of_the_conduction_band_bottom_percent": {"Bi 6p": 58, "Se 4p": 20, "Sc 3d": 3, "the rest": 19}, "shares_of_the_highest_filled_state_percent": {"Se 4p": 86, "Bi 6s": 12, "the rest": 2}, "shares_of_the_lowest_empty_state_percent": {"Bi 6p": 59, "Se 4p": 18, "the rest": 23}}, "ground_state": {"method": "r²SCAN+rVV10", "program": "our DFT code", "energy_above_hull_meV_per_atom": 3, "magnetic_order": "none"}, "notes_on_the_results": {"notes": ["Part of Bi 6p lies far down, among the s bands, which pull its lower mark down to −10.4 eV, and can pull its centre too, which comes out at −3.60 eV, so neither is given as a value.", "Part of Sc 3d lies far down, among the s bands, which pull its lower mark down to −7.8 eV, and can pull its centre too, which comes out at −1.89 eV, so neither is given as a value.", "The highest energy at which Rb 4p holds most of the states is −10.44 eV, with no empty range between that and the next filled states."]}, "run_times": {"this_property": ["Our DFT code, r²SCAN+rVV10 single point with density of states (12 atoms, 4×4×4 k-mesh, 567-point k-mesh for the density of states): 32 s on 16 vCPUs (AMD EPYC)."]}}